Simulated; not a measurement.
{"property": "binding of a point defect to a dislocation", "host": "AlSb", "host_structure": "zinc-blende", "dislocation": "30° Shockley partial", "burgers_vector": "1/6⟨112⟩, 2.52 Å long", "line": "⟨110⟩", "glide_plane": "{111}", "core": "Sb core", "form": "glide set, with its core atoms paired along the line", "defect": "Sn in place of Al", "series": ["Substitutes for Al, and its vacancy, at the 30° Shockley partial (Sb core) in AlSb, by defect", "Sn in place of Al at the dislocations of AlSb, by dislocation"], "definition": "The defect's energy in the perfect crystal less that at its best place found at the core, each over the same cell without it, so that a positive value means attraction. The defect is defined by the atoms added and removed, and may take any shape. The main value has the Fermi level at the middle of each method's own gap, and on each side the charge that HSE06 makes stable there, among those found. The cores' own bands keep their filling.", "cell": "A periodic cell of 576 atoms, 17.5 Å long along the line, has two straight dislocations of opposite sign, joined by a ribbon of intrinsic stacking fault. Each lies 21 Å from the nearest other, and the cell was strained to cancel its mean stress, except along the line. The two cores are chemically unlike, and can carry opposite charges, which shifts each one's electrostatic potential. One dislocation takes the defect.", "method": "Plane-wave PAW DFT in our DFT code, at 0 K, with no vibrations or spin–orbit coupling. Every run has a cutoff of 330 eV (the middle of its fade, and below the program's default for many elements), with our DFT code's larger frozen core for Sb, and Gaussian smearing of 0.01 eV. r²SCAN relaxed the structures, at its own lattice. The values in HSE06 and a dielectric-dependent r²SCAN hybrid (9.7% exact exchange, which is 1/ε∞ in r²SCAN) are single points on those. Each supercell's energy follows our DFT code's search for lower electronic states, magnetic ones included. The reference is a perfect supercell of 576 atoms with the same length along the line. Forces are under 0.02 eV/Å, at the k-point (¼, ¼, ¼). Charged cells have Kumagai and Oba's correction, with r²SCAN's static permittivity (a mean of 11.6), and the two cells are aligned by the potential at the atoms farthest from the cores. A charge counts only where our own test finds its carriers bound to the defect, and not spread through the cell or along a core. A carrier that only a hybrid's own relaxation would trap is missed.", "search": "At the core the learned potential PET-MAD made 68 relaxations, from unlike sites and from random leaps. At each charge of the main search another learned potential relaxed 48 starts. DFT relaxed 36 structures: the lowest of those and some sites picked for their strain or bonding, and at other charges its own lowest and some with a bond opened, and some for their likeness to the crystal's best. The perfect crystal was searched likewise, with 8 in DFT.", "known_errors": "This kind of calculation missed its small check against measurements. In Si, r²SCAN binds neutral O 44% and neutral B 90% more strongly than measured, and neutral Au 53% more weakly, though measurements average over sites. A weaker check of sites, mostly against images of nitride alloys, passed with 9 of 10: in eight cases in GaN, AlN and diamond (four from one experiment) r²SCAN puts the solute on the observed side of the core, as its size alone would, and in GaN it picks the dislocation that gathers more Al, but not the one that gathers more Mg. Binding energies in other hosts, and the charge levels, are unchecked. In 15 repeats, a cell with 1.8 times the atoms changed r²SCAN's binding by 0.025 eV (3%) on average, and by up to 0.08 eV (20%) for a charged dopant in GaAs. In 5, a longer line changed it by 0.016 eV (1%) on average. In 29 random cases, two searches from different seeds, one twice as wide and neither with exchanges of atoms, gave main values within 0.05 eV in 25. For a vacancy and an interstitial in SiC they differed by 0.6 and 0.7 eV (19 and 66%). In 6 cases the energy at some charge differed by over 0.1 eV, so the other charges and the levels are less sure. On 67 bindings in 14 semiconductors, r²SCAN in VASP differed by 0.024 eV (2%) on average, and at most by 0.18 eV (43%), for Cu in InP. That leaves out five in which VASP ended in another spin state, and those in which it gave no value. In 58 tests of r²SCAN, PBEsol and RPBE on small cells, these settings gave forces within 0.5% of those at 600 eV with the default cores.", "doubts": ["A charged defect's binding here includes the electrostatic potential of a charged line, which depends on the distance to the other core, and in a real crystal on its screening.", "Some of these results are doubtful; see the notes after them."], "charge": {"at_the_core": -1, "in_the_perfect_crystal": 1}, "binding_energy_eV": {"r²SCAN": 0.49, "HSE06": 0.32, "dielectric-dependent r²SCAN hybrid": 0.43}, "agreement": "All find attraction. They span 0.17 eV, or 41% of their mean size.", "by_charge": {"+1": {"r²SCAN at the core": "4 Sb at 2.83–2.84 Å, 0.0 μB", "r²SCAN in the perfect crystal": "4 Sb at 2.82 Å, 0.0 μB", "binding_eV": {"r²SCAN": -0.06, "HSE06": -0.06}}, "0": {"r²SCAN at the core": "4 Sb at 2.85–2.99 Å, 1.0 μB", "r²SCAN in the perfect crystal": "4 Sb at 2.88–2.89 Å, 1.0 μB", "binding_eV": {"r²SCAN": 0.47}}, "−1": {"r²SCAN at the core": "4 Sb at 2.82–2.87 Å, 0.0 μB", "r²SCAN in the perfect crystal": "3 Sb + 3 Al at 2.84–3.23 Å, 0.0 μB", "binding_eV": {"r²SCAN": 1.62, "HSE06": 1.56}}, "−2": {"r²SCAN at the core": "5 Sb at 2.87–3.36 Å, 1.0 μB, but not stable while the clean core is neutral, so the core itself may hold these carriers", "r²SCAN in the perfect crystal": "not calculated"}, "−3": {"r²SCAN at the core": "4 Sb at 2.80–2.87 Å, 0.0 μB, but not stable while the clean core is neutral, so the core itself may hold these carriers", "r²SCAN in the perfect crystal": "leaves electrons in a band"}}, "charge_levels": {"about": "Transitions between the charges that count, in eV above the perfect crystal's valence edge, so with no shallow, hydrogen-like ones. HSE06 has only the charges that r²SCAN makes stable, or nearly so, in or near its gap, at the core or in the crystal. The core's are given only within the window in which the clean core stays neutral, as judged by the clean array's bands and by opening a bond to trap two carriers.", "r²SCAN": {"crystal's_gap": 1.52, "in_the_perfect_crystal": {"+1/0": 1.19, "0/−1": 1.46}, "window": [0.14, 0.78], "at_the_core": {"+1/−1": 0.49}, "binding_eV_with_the_Fermi_level_at_the_window's_ends": [-0.06, 0.53]}, "HSE06": {"crystal's_gap": 1.79, "in_the_perfect_crystal": {"+1/0": 1.44, "0/−1": 1.6}, "window": [0.14, 1.01], "at_the_core": {"+1/−1": 0.71}, "binding_eV_with_the_Fermi_level_at_the_window's_ends": [-0.06, 0.54]}}, "by_place": {"about": "r²SCAN's binding at each unlike place that it relaxed, with the charge +1 there and in the perfect crystal.", "columns": ["x from the core's middle (Å)", "y", "the clean site's volume (% over the crystal's)", "nearest atoms", "binding (eV)"], "rows": [[-9.6, 10.8, 0.1, "4 Sb at 2.82–2.83 Å", 0.02, "between the dislocations"], [-6.1, 0.0, 0.7, "4 Sb at 2.83–2.84 Å", -0.06], [4.4, 3.6, 1.8, "4 Sb at 2.81–2.87 Å", -0.06], [4.4, 3.6, 1.1, "4 Sb at 2.81–2.86 Å", -0.07], [0.5, 3.5, 3.2, "4 Sb at 2.80–2.91 Å", -0.08], [1.2, -7.3, -2.6, "4 Sb at 2.78–2.81 Å", -0.1], [2.1, 0.0, 7.0, "4 Sb at 2.84–2.87 Å", -0.15], [2.3, 0.0, -0.9, "4 Sb at 2.79–2.84 Å", -0.17], [-5.9, 0.0, 0.7, "4 Sb at 2.83–2.99 Å", -0.63]]}, "structures_in_r²SCAN": {"about": "Of the main states. Atoms are given in Å from the guest, with z along the line, and at the core y normal to {111}. The crystal's nearest neighbours are 2.68 Å apart. A Löwdin charge depends on its basis, and suits only a comparison of the two places.", "clean_core": {"period_ang": 8.74, "in_8.74_ang_of_line": {"rings_of_3_4_5_or_7_atoms": {"5": 3}, "atoms_without_their_four_usual_neighbours": {"Sb bonded to 3 Al and 1 Sb": 2}}, "shortest_and_longest_bonds_ang": {"Al–Sb": [2.63, 2.77], "Sb–Sb": [2.93, 2.93]}, "least_and_greatest_bond_angle_deg": [92, 124]}, "at_the_core": {"ang_from_the_core's_middle": 6.1, "side": "level with its middle", "clean_site's_Voronoi_volume_percent_over_the_crystal's": 0.7, "clean_site's_neighbours": {"Sb": 4}, "electron's_potential_energy_at_the_clean_site_over_the_far_atoms'_eV": -0.17, "nearest_atoms": "4 Sb at 2.82–2.87 Å", "ang_off_its_site": 0.12, "host_atoms_that_moved_over_0.3_bonds": 2, "Lowdin_charge_e": 0.15, "moment_added_to_the_cell_muB": 0.0, "charge_correction_eV": 0.06, "atoms": ["Sn 0.00 0.00 0.00", "Sb 2.69 -0.84 0.12", "Sb -1.42 -0.84 2.30", "Sb -1.54 -0.85 -2.24", "Sb 0.20 2.83 0.39", "Al 2.27 -3.46 -0.23", "Al -1.10 3.68 -1.81", "Al -0.20 0.13 -4.31", "Al 3.72 0.01 -2.20", "Al -1.52 -3.53 2.07", "Sb -0.26 -4.38 -0.14", "Al -0.11 0.15 4.44", "Al -3.98 0.13 -2.05", "Al -1.56 -3.54 -2.30", "Al -3.89 0.12 2.31", "Al 2.86 3.47 0.56", "Al -1.09 3.69 2.59"]}, "in_the_perfect_crystal": {"nearest_atoms": "4 Sb at 2.82 Å", "ang_off_its_site": 0.0, "host_atoms_that_moved_over_0.3_bonds": 0, "Lowdin_charge_e": 0.19, "moment_added_to_the_cell_muB": 0.0, "charge_correction_eV": 0.06, "atoms": ["Sn 0.00 0.00 0.00", "Sb 1.33 -0.94 2.30", "Sb 1.33 -0.94 -2.30", "Sb -2.66 -0.94 0.00", "Sb 0.00 2.82 0.00", "Al -0.02 0.02 -4.42", "Al -0.02 0.02 4.42", "Al -1.29 3.59 -2.23", "Al -3.82 0.02 -2.23", "Al -3.82 0.02 2.23", "Al -1.29 3.60 2.23", "Al 3.84 0.02 -2.19", "Al 3.84 0.02 2.19", "Al -2.53 -3.63 0.00", "Al 1.27 -3.63 2.19", "Al 1.27 -3.63 -2.19", "Al 2.58 3.59 0.00"]}}, "notes_on_the_results": {"doubts": ["Atoms over two bonds from the defect moved by up to 1.4 Å, so the core has shifted or been rebuilt, and the value holds for one defect in each 17 Å of line."]}, "run_times": ["r²SCAN relaxation of the host alone in the dipole's cell, with a search for lower electronic states, in our DFT code (576 atoms): 37 s on one H100.", "a search of a defect's sites and shapes, with the learned potential PET-MAD, 2 runs (576 atoms): 174 to 293 s each on 16 vCPUs (AMD EPYC 9755).", "r²SCAN relaxation of the defect in the dipole's cell, with a search for lower electronic states, in our DFT code, 36 runs (576 atoms): 34 to 107 s each on one H100.", "relaxations with a learned potential, and not DFT, 9 runs (576 atoms): 2 to 11 s each on one shared H100.", "r²SCAN relaxation of the host after the guest has left, in the dipole's cell, with a search for lower electronic states, in our DFT code, 6 runs (576 atoms): 35 to 60 s each on one H100.", "HSE06 single point of the defect in the dipole's cell, with a search for lower electronic states, in our DFT code, 4 runs (576 atoms): 65 to 73 s each on one H100.", "HSE06 single point of the host alone in the dipole's cell, with a search for lower electronic states, in our DFT code (576 atoms): 66 s on one H100.", "r²SCAN relaxation of carriers that the clean core traps, in the dipole's cell, with a search for lower electronic states, in our DFT code, 2 runs (576 atoms): 40 to 42 s each on one H100.", "HSE06 single point of carriers that the clean core traps, in the dipole's cell, with a search for lower electronic states, in our DFT code (576 atoms): 70 s on one H100.", "dielectric-dependent r²SCAN hybrid single point of the defect in the dipole's cell, with a search for lower electronic states, in our DFT code (576 atoms): 101 s on one H100.", "dielectric-dependent r²SCAN hybrid single point of the host alone in the dipole's cell, with a search for lower electronic states, in our DFT code (576 atoms): 89 s on one H100.", "r²SCAN relaxation of the host alone in the perfect supercell, with a search for lower electronic states, in our DFT code (576 atoms): 31 s on one H100.", "r²SCAN relaxation of the defect in the perfect supercell, with a search for lower electronic states, in our DFT code, 8 runs (576 atoms): 37 to 116 s each on one H100.", "HSE06 single point of the defect in the perfect supercell, with a search for lower electronic states, in our DFT code, 3 runs (576 atoms): 64 to 71 s each on one H100.", "HSE06 single point of the host alone in the perfect supercell, with a search for lower electronic states, in our DFT code (576 atoms): 67 s on one H100.", "dielectric-dependent r²SCAN hybrid single point of the defect in the perfect supercell, with a search for lower electronic states, in our DFT code (576 atoms): 93 s on one H100.", "dielectric-dependent r²SCAN hybrid single point of the host alone in the perfect supercell, with a search for lower electronic states, in our DFT code (576 atoms): 93 s on one H100."]}